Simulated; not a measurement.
{"formula": "BaAuAlGe2", "space_group": "I4mm", "property": "Bader charges", "method": {"name": "r²SCAN, with Bader's analysis of the density", "program": "our DFT code", "known_error": "In our tests on over 100 crystals, our DFT code's and VASP's mean charges of an element differed by 0.01 e in the median, and by about 0.3 e at most, in perchlorates, where our DFT code's match a calculation with all the electrons."}, "notes": ["A Bader charge is not an oxidation state: in a salt it's usually smaller, and in an alloy it also counts how the atoms share the space.", "Our own script averages the atoms' charges, and gives any maximum of the density on a bond between two like atoms of a non-metal or metalloid to those atoms.", "Electrons between the atoms, as in an electride, count as an atom's unless the density has a maximum there.", "The values leave out spin–orbit coupling."], "values": {"mean_charges_e": {"Ba": 1.27, "Au": -1.25, "Al": 1.32, "Ge": -0.67}, "mean_basin_volumes_Å3": {"Ba": 25.3, "Au": 28.1, "Al": 11.7, "Ge": 24.2}}, "structure": {"cell": {"a": 4.662, "c": 10.445}, "sites": [["Ba", "2a", 0, 0, 0], ["Au", "2a", 0, 0, 0.3758], ["Al", "2a", 0, 0, 0.6232], ["Ge", "4b", 0, 0.5, 0.2502]], "relaxed_in": "r²SCAN", "starting_structure": "a calculated one from the Open Quantum Materials Database"}, "ground_state": {"method": "r²SCAN", "program": "our DFT code", "energy_above_hull_meV_per_atom": 79, "magnetic_order": "none"}, "run_times": {"this_property": ["Our DFT code, r²SCAN single point with Bader charges (5 atoms, 864 k-points): 19 s on 4 vCPUs (AMD EPYC)."]}}